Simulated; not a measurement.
{"about": "The threshold displacement energy is the least kinetic energy that one atom of a crystal has to be given for a defect to be left behind. It decides which ions and electrons damage the crystal in plasma etching, ion implantation and electron microscopy, and it depends strongly on the direction of the kick.", "case": "N, bonded to 4 Ga, in GaN (wurtzite structure), kicked in one direction (random direction 1, along [0.11 0.08 −0.19 −1], 10° from pointing at a bonded neighbour)", "series": ["Displacing N, bonded to 4 Ga, in GaN (wurtzite structure), as the kick's direction (indexed in hexagonal axes) changes", "Displacing an atom X, bonded to 4 A, in crystals AX of the wurtzite structure, with the kick's direction fixed (random direction 1, along [0.11 0.08 −0.19 −1], 10° from pointing at a bonded neighbour), as the crystal changes"], "method": "Born–Oppenheimer molecular dynamics in r²SCAN, in VASP (plane waves to 400 eV, the PAW files Ga_d_GW, N_GW_new, the Γ point alone, no spin, and Gaussian smearing of 0.1 eV), in a cell of 192 atoms at the lattice constants of r²SCAN. One atom of the relaxed crystal is given the kick, and our own velocity Verlet integrator moves the atoms on VASP's forces. Friction on the half of the atoms that lie farthest from the kick stands in for the rest of the crystal. A trajectory ends once every atom is back on a site of its own element, though not necessarily its first one, or once the damage has stopped changing. What is left is then relaxed, and counts as damage if an atom is still out of place and the cell lies over 0.5 eV above the perfect one. The kick is raised in strides of 20%, or more while no atom gets far, and the first stride that leaves damage is halved. Where an atom first went over 1.8 bonds and came back, at under two thirds of the threshold, the kicks 9.5% on either side are tried too.", "limits": "The nuclei are classical and start at rest, with no thermal or zero-point motion, which would blur the threshold. The electrons stay in their lowest state without spin, so excited states and doping play no part. The cell as a whole is neutral, though a vacancy and an interstitial in it can take opposite charges. Damage counts as lasting if it's still there at the end, however small the barrier to its healing, so much of it may not survive at room temperature. A stronger kick doesn't always leave more damage, and a narrow window of damage can be missed between the kicks that were tried, or below them.", "tests_of_the_method": "The cell's size, the friction and the rules for ending a trajectory were tested without DFT, on 180 thresholds in eight classical models of Si, diamond, SiC, GaN, CdTe, quartz and MgO, against longer runs in cells of about 4,000 atoms with no friction, and with the damage relaxed in both. Of the thresholds for any damage, 60% were the same and 86% within 20%, but 8% differed by over a factor of 1.5, and those for a vacancy and an interstitial did about as well. In the same models a search in steps of 9.5% found a lower window of damage in a tenth of the cases, a median 30% lower. The PAW files' errors at short range are from two free atoms' energy in r²SCAN, in VASP at 400 eV, less that with all electrons, in PySCF. Of 24 relaxed vacancy–interstitial pairs that were drawn at random (in Al2O3, AlN, GaAs, Ge, MgO, Si3N4, SiC, SiGe, SiO2), and run for 0.5 ps at about 250 K, 24 lasted. ", "lab_check": "In tetrahedral semiconductors this method passed its check against measurements. It sets r²SCAN's least threshold for a vacancy and an interstitial, over 10 to 16 directions, against one study's least threshold for each atom, as measured by irradiation with electrons: Si in Si, 10.4 against 12.9 eV (−19%, Loferski and Rappaport, Phys. Rev. 111, 432 (1958)); Ge in Ge, 9.52 against 14.5 eV (−34%, Loferski and Rappaport, Phys. Rev. 111, 432 (1958)); C in diamond, 31.1 against 35 eV (−11%, Phys. Rev. B 14, 3690 (1976)); C in SiC (3C), 18 against 21 eV (−14%, Limoge, C. R. Physique 9, 370 (2008)); As in GaAs, 10.4 against 10 eV (+4%, Barry et al., IEEE Trans. Nucl. Sci. 37, 1726 (1990)); P in InP, 10.4 against 8 eV (+30%, Massarani and Bourgoin, Phys. Rev. B 34, 2470 (1986)); Ga in GaN, 23.7 against 19 eV (+25%, IEEE Trans. Nucl. Sci. (2002)). The median error is 19%, against a pass mark of 25%. Of the 13 pairs whose measured values differ by a factor of 1.5 or more, 11 are in the right order, against a mark of 80%, and the error in their log ratios is 32% of those ratios' size, against a mark of 50%. Our rule for an empty site was changed after InP's first results had been seen. That is 7 of the 14 atoms that were planned, and the rest were left out for their cost and their little use in chips. Indium in InP wasn't among them, as its two measurements disagree (3 to 4 eV, and 6.7), but our 10.4 eV is at least 55% over both, and with 6.7 the pairs' order would just miss its mark. Our damage may be among any element and has to last only a picosecond or less, whereas a measurement is put down to one element, and sees only defects that last far longer.", "crystal_in_r²SCAN": {"name": "GaN (wurtzite structure)", "axes_in_which_directions_are_indexed_Å": {"a": [3.188, 0.0, 0.0], "b": [-1.594, 2.761, 0.0], "c": [0.0, 0.0, 5.192]}, "volume_per_atom_Å³": 11.42, "masses_Da": {"Ga": 69.72, "N": 14.01}, "shortest_distance_between_the_supercell's_images_Å": 14.1, "the_struck_atom's_bonds_Å": {"Ga": [1.95, 1.95, 1.95, 1.96]}, "the_struck_atom's_Bader_charge": -1.6, "mean_Bader_charges": {"Ga": 1.6, "N": -1.6}}, "direction": {"name": "random direction 1, along [0.11 0.08 −0.19 −1], 10° from pointing at a bonded neighbour", "unit_vector": [0.099, 0.142, -0.985], "atoms_near_its_line": [{"element": "Ga", "ahead_Å": 1.93, "aside_Å": 0.34}, {"element": "N", "ahead_Å": 2.58, "aside_Å": 1.86}, {"element": "N", "ahead_Å": 2.82, "aside_Å": 1.48}, {"element": "Ga", "ahead_Å": 4.51, "aside_Å": 1.94}, {"element": "Ga", "ahead_Å": 4.75, "aside_Å": 1.26}]}, "threshold_displacement_energy_in_r²SCAN": {"for_any_lasting_damage": {"eV": 31.1, "between_eV": [29.7, 32.6]}, "for_a_vacancy_and_an_interstitial": {"eV": 31.1, "between_eV": [29.7, 32.6]}, "about": "Each is the middle of the two kicks that it lies between. The second needs an empty site: one that is left over when as many sites as possible are each given an atom of their own, within 0.8 of their shortest bond, or 0.65 for an atom of another element that has a nearer site. The second is usually sought up to three times the first, or 153 eV. The first also counts switched bonds and swapped atoms, if they cost over 0.5 eV. Either counts damage among any of the crystal's elements, and not only the struck one."}, "kicks_tried_in_r²SCAN": [{"kick_eV": 11.9, "outcome": "no damage: the crystal healed", "farthest_move_of_the_struck_atom_Å": 1.31, "most_kinetic_energy_of_another_atom_eV": 3.9, "fs": 134, "steps": 69, "drift_in_energy_as_percent_of_the_kick": 1.6}, {"kick_eV": 14.3, "outcome": "no damage: the crystal healed", "farthest_move_of_the_struck_atom_Å": 1.38, "most_kinetic_energy_of_another_atom_eV": 4.9, "fs": 134, "steps": 73, "drift_in_energy_as_percent_of_the_kick": 1.1}, {"kick_eV": 17.2, "outcome": "no damage: the crystal healed", "farthest_move_of_the_struck_atom_Å": 1.43, "most_kinetic_energy_of_another_atom_eV": 6.0, "fs": 133, "steps": 76, "drift_in_energy_as_percent_of_the_kick": 1.0}, {"kick_eV": 20.6, "outcome": "no damage: the crystal healed", "farthest_move_of_the_struck_atom_Å": 1.52, "most_kinetic_energy_of_another_atom_eV": 7.4, "fs": 128, "steps": 76, "drift_in_energy_as_percent_of_the_kick": 0.7}, {"kick_eV": 24.8, "outcome": "no damage: the crystal healed", "farthest_move_of_the_struck_atom_Å": 1.85, "most_kinetic_energy_of_another_atom_eV": 9.1, "fs": 182, "steps": 112, "drift_in_energy_as_percent_of_the_kick": 0.4}, {"kick_eV": 29.7, "outcome": "no damage: the crystal healed", "farthest_move_of_the_struck_atom_Å": 3.19, "most_kinetic_energy_of_another_atom_eV": 11.2, "fs": 315, "steps": 135, "drift_in_energy_as_percent_of_the_kick": 0.2}, {"kick_eV": 32.6, "outcome": "damage (empty sites: 1 N; atoms between sites or sharing one: 2 N)", "farthest_move_of_the_struck_atom_Å": 4.4, "most_kinetic_energy_of_another_atom_eV": 12.4, "stored_energy_eV": 8.18, "fs": 700, "steps": 249, "drift_in_energy_as_percent_of_the_kick": -1.6}, {"kick_eV": 35.7, "outcome": "damage (empty sites: 1 N; atoms between sites or sharing one: 2 N)", "farthest_move_of_the_struck_atom_Å": 4.59, "most_kinetic_energy_of_another_atom_eV": 13.6, "stored_energy_eV": 8.15, "fs": 746, "steps": 275, "drift_in_energy_as_percent_of_the_kick": -0.5}], "course_of_the_weakest_damaging_kick_in_r²SCAN": {"kick_eV": 32.6, "columns": ["fs", "the struck atom's distance from its site, Å", "its kinetic energy, eV", "the cell's potential energy, eV"], "rows": [[2.66, 0.55, 26.62, 5.88], [3.74, 0.74, 17.89, 14.36], [5.52, 0.93, 3.19, 26.21], [7.79, 0.9, 10.82, 10.85], [11.63, 0.79, 16.08, 3.99], [17.06, 1.04, 10.07, 10.26], [26.51, 1.7, 5.35, 14.81], [39.06, 2.56, 3.21, 21.16], [59.01, 3.39, 1.72, 19.27], [88.12, 4.15, 0.66, 24.9], [129.72, 3.95, 1.04, 19.71], [196.61, 3.84, 0.65, 17.9], [293.44, 3.52, 0.14, 19.21], [437.3, 4.09, 0.33, 15.01], [658.34, 4.32, 0.09, 12.47]], "highest_potential_energy": {"eV": 26.21, "as_percent_of_the_kick": 80, "fs": 5.5, "the_struck_atom's_distance_from_its_site_Å": 0.93}, "most_kinetic_energy_of_another_atom": {"element": "Ga", "eV": 12.36, "fs": 10.1}, "closest_approaches_Å": {"Ga–Ga": 2.1, "Ga–N": 1.11, "N–N": 1.26}, "error_of_the_PAW_files_for_two_free_atoms_that_close_as_percent_of_the_kick": {"Ga–Ga": 0.2, "Ga–N": 1.8, "N–N": 0.2}}, "what_it_leaves_in_r²SCAN": {"kick_eV": 32.6, "the_struck_atom_ends": "sharing a site of N with an atom of N, 4.1 Å from its start", "empty_sites": [{"element": "N", "from_the_struck_atom's_site_Å": 0.0}], "atoms_out_of_place": 2, "those_atoms": [{"atom": "the struck N (number 2)", "moved_Å": 4.07, "nearest_site": "N", "from_that_site_Å": 0.65, "from_the_nearest_empty_site_or_its_periodic_image_Å": 4.07, "shares_that_site_with_number": 23, "neighbours_Å": [["N", 1.44], ["Ga", 1.82], ["Ga", 1.82]]}, {"atom": "another N (number 23)", "moved_Å": 0.83, "nearest_site": "N", "from_that_site_Å": 0.83, "from_the_nearest_empty_site_or_its_periodic_image_Å": 5.14, "shares_that_site_with_number": 2, "neighbours_Å": [["N", 1.44], ["Ga", 1.85], ["Ga", 1.85], ["Ga", 2.27]]}], "atoms_that_took_a_like_atom's_site": 0, "stored_energy_eV": 8.18, "stored_as_percent_of_the_kick": 25}, "energies_by_method": {"about": "Single points in VASP, without spin, on the r²SCAN structures from the kick of 32.6 eV, each less the perfect cell's energy in the same method. They show how far the methods agree on the energies behind the threshold, and aren't thresholds themselves.", "potential_energy_of_its_highest_frame": {"r²SCAN": {"eV": 26.22}, "PBEsol": {"eV": 25.47, "percent_over_r²SCAN": -2.9}, "RPBE": {"eV": 25.83, "percent_over_r²SCAN": -1.5}, "HSE06": {"eV": 26.34, "percent_over_r²SCAN": 0.5}, "with_other_settings": {"r²SCAN on four k-points": {"eV": 26.23, "percent_over_r²SCAN": 0.0}}, "the_methods_agree_on_its_sign": true}, "energy_stored_in_the_relaxed_damage": {"r²SCAN": {"eV": 8.18}, "PBEsol": {"eV": 7.4, "percent_over_r²SCAN": -9.5}, "RPBE": {"eV": 7.73, "percent_over_r²SCAN": -5.5}, "HSE06": {"eV": 8.04, "percent_over_r²SCAN": -1.6}, "with_other_settings": {"r²SCAN on four k-points": {"eV": 8.3, "percent_over_r²SCAN": 1.6}}, "the_methods_agree_on_its_sign": true}, "spin": "In r²SCAN, a start from parallel moments on the atoms around the damage finds no lower state with spin."}, "projectiles_from_r²SCAN's_threshold_for_any_damage": {"about": "The least energy with which each could hand a free atom of this element 31.1 eV, in one head-on collision. These aren't a real ion's thresholds: it loses energy on its way in and pushes on several atoms at once, but in a compound can hand on more by way of another element's atom.", "ions_eV": {"H": 124.0, "He": 45.0, "B": 31.6, "F": 31.8, "Ar": 40.5, "As": 58.6, "Xe": 89.3}, "electron_keV": 170.0}, "structures": {"about": "Lengths are in Å, positions are Cartesian, and atoms are counted from 0.", "primitive_cell": {"symbols": ["Ga", "Ga", "N", "N"], "cell": [[3.1878, 0.0, 0.0], [-1.5939, 2.7608, 0.0], [0.0, 0.0, 5.1916]], "positions": [[0.0, 1.8405, 0.0001], [1.5939, 0.9203, 2.5959], [0.0, 1.8405, 1.956], [1.5939, 0.9203, 4.5518]]}, "struck_atom_of_the_primitive_cell": 2, "supercell_in_primitive_vectors": [[3, 3, -2], [-3, -3, -2], [1, 5, 0]], "struck_atom_of_the_supercell": {"number": 2, "starts_at": [-3.188, -3.681, -8.427]}, "supercell_after_the_kick_of_32.6_eV": {"symbols": ["Ga", "Ga", "N", "N", "Ga", "Ga", "N", "N", "Ga", "Ga", "N", "N", "Ga", "Ga", "N", "N", "Ga", "Ga", "N", "N", "Ga", "Ga", "N", "N", "Ga", "Ga", "N", "N", "Ga", "Ga", "N", "N", "Ga", "Ga", "N", "N", "Ga", "Ga", "N", "N", "Ga", "Ga", "N", "N", "Ga", "Ga", "N", "N", "Ga", "Ga", "N", "N", "Ga", "Ga", "N", "N", "Ga", "Ga", "N", "N", "Ga", "Ga", "N", "N", "Ga", "Ga", "N", "N", "Ga", "Ga", "N", "N", "Ga", "Ga", "N", "N", "Ga", "Ga", "N", "N", "Ga", "Ga", "N", "N", "Ga", "Ga", "N", "N", "Ga", "Ga", "N", "N", "Ga", "Ga", "N", "N", "Ga", "Ga", "N", "N", "Ga", "Ga", "N", "N", "Ga", "Ga", "N", "N", "Ga", "Ga", "N", "N", "Ga", "Ga", "N", "N", "Ga", "Ga", "N", "N", "Ga", "Ga", "N", "N", "Ga", "Ga", "N", "N", "Ga", "Ga", "N", "N", "Ga", "Ga", "N", "N", "Ga", "Ga", "N", "N", "Ga", "Ga", "N", "N", "Ga", "Ga", "N", "N", "Ga", "Ga", "N", "N", "Ga", "Ga", "N", "N", "Ga", "Ga", "N", "N", "Ga", "Ga", "N", "N", "Ga", "Ga", "N", "N", "Ga", "Ga", "N", "N", "Ga", "Ga", "N", "N", "Ga", "Ga", "N", "N", "Ga", "Ga", "N", "N", "Ga", "Ga", "N", "N", "Ga", "Ga", "N", "N"], "cell": [[4.7818, 8.2823, -10.3832], [-4.7818, -8.2823, -10.3832], [-4.7818, 13.8038, 0.0]], "positions": [[-3.19, -3.68, -10.41], [-1.59, -4.61, -7.78], [-0.05, -2.39, -6.17], [-1.68, -4.73, -5.85], [-4.78, -0.92, -10.38], [-3.15, -1.81, -7.75], [-4.76, -0.95, -8.42], [-3.18, -1.82, -5.81], [-6.38, 1.83, -10.38], [-4.78, 0.92, -7.78], [-6.37, 1.82, -8.42], [-4.79, 0.92, -5.83], [-7.99, 4.58, -10.43], [-6.38, 3.67, -7.8], [-7.97, 4.59, -8.45], [-6.38, 3.67, -5.84], [-1.59, -0.92, -15.58], [0.0, -1.84, -12.98], [-1.59, -0.92, -13.62], [0.0, -1.85, -11.03], [-1.59, -0.91, -10.4], [0.01, -1.91, -7.92], [-1.6, -0.92, -8.46], [0.02, -1.4, -5.12], [-1.71, -0.75, -5.06], [0.01, -1.81, -2.89], [-1.71, -0.85, -3.12], [0.0, -1.84, -0.74], [-3.19, 1.84, -15.58], [-1.59, 0.92, -12.99], [-3.19, 1.84, -13.62], [-1.59, 0.92, -11.04], [-3.19, 1.84, -10.39], [-1.59, 0.93, -7.79], [-3.19, 1.84, -8.43], [-1.64, 1.02, -5.84], [-3.22, 1.89, -5.18], [-1.62, 0.96, -2.54], [-3.21, 1.87, -3.23], [-1.59, 0.94, -0.59], [-4.77, 4.6, -10.37], [-3.19, 3.68, -7.79], [-4.78, 4.6, -8.42], [-3.2, 3.71, -5.83], [-4.79, 4.59, -5.19], [-3.2, 3.69, -2.58], [-4.79, 4.6, -3.24], [-3.19, 3.68, -0.63], [-6.37, 7.35, -10.37], [-4.78, 6.44, -7.78], [-6.39, 7.36, -8.43], [-4.79, 6.42, -5.83], [0.0, 1.84, -15.59], [1.59, 0.92, -12.98], [0.0, 1.85, -13.63], [1.59, 0.93, -11.03], [0.0, 1.84, -10.39], [1.6, 0.93, -7.79], [0.0, 1.84, -8.43], [1.64, 1.02, -5.84], [0.01, 1.84, -5.19], [1.62, 0.96, -2.54], [0.0, 1.84, -3.22], [1.59, 0.94, -0.6], [0.0, 1.84, 0.02], [1.59, 0.89, 2.59], [0.01, 1.86, 1.98], [1.56, 0.87, 4.54], [-1.59, 4.61, -15.58], [0.01, 3.69, -12.98], [-1.58, 4.6, -13.62], [0.0, 3.68, -11.03], [-1.59, 4.6, -10.38], [0.0, 3.68, -7.78], [-1.59, 4.59, -8.43], [0.01, 3.68, -5.83], [-1.58, 4.58, -5.18], [0.0, 3.68, -2.6], [-1.6, 4.6, -3.22], [0.0, 3.69, -0.62], [-3.19, 7.36, -15.58], [-1.6, 6.44, -12.98], [-3.19, 7.36, -13.62], [-1.6, 6.44, -11.02], [-3.19, 7.35, -10.38], [-1.59, 6.43, -7.78], [-3.19, 7.34, -8.43], [-1.57, 6.4, -5.83], [-3.16, 7.28, -5.18], [-1.59, 6.44, -2.59], [-3.18, 7.34, -3.22], [-1.59, 6.44, -0.63], [-4.78, 10.13, -15.58], [-3.18, 9.2, -12.99], [-4.78, 10.13, -13.62], [-3.18, 9.19, -11.04], [-4.77, 10.09, -10.44], [-3.19, 9.19, -7.78], [-4.8, 10.03, -8.53], [-3.12, 9.07, -5.84], [-4.78, 9.85, -5.22], [-3.19, 9.2, -2.59], [-4.78, 10.06, -3.28], [-3.18, 9.2, -0.64], [1.63, 4.61, -15.56], [3.19, 3.68, -12.98], [1.6, 4.61, -13.61], [3.19, 3.68, -11.03], [1.59, 4.6, -10.37], [3.19, 3.69, -7.8], [1.59, 4.6, -8.42], [3.2, 3.72, -5.84], [1.59, 4.61, -5.2], [3.18, 3.69, -2.61], [1.59, 4.61, -3.24], [3.17, 3.67, -0.64], [-0.02, 7.37, -15.56], [1.56, 6.44, -12.92], [-0.02, 7.36, -13.61], [1.58, 6.44, -10.98], [-0.01, 7.37, -10.37], [1.6, 6.45, -7.79], [-0.01, 7.37, -8.41], [1.59, 6.45, -5.83], [0.0, 7.37, -5.19], [1.59, 6.44, -2.6], [0.0, 7.36, -3.23], [1.59, 6.43, -0.63], [-1.6, 10.12, -15.58], [0.0, 9.2, -12.97], [-1.6, 10.12, -13.63], [-0.01, 9.2, -11.02], [-1.6, 10.12, -10.38], [-0.01, 9.2, -7.78], [-1.61, 10.13, -8.42], [-0.01, 9.21, -5.82], [-1.62, 10.12, -5.18], [0.0, 9.2, -2.6], [-1.59, 10.13, -3.22], [0.0, 9.19, -0.64], [-3.2, 12.86, -15.58], [-1.59, 11.96, -12.98], [-3.19, 12.88, -13.62], [-1.59, 11.96, -11.03], [-3.18, 12.89, -10.4], [-1.62, 11.97, -7.77], [-3.18, 12.9, -8.45], [-1.6, 11.98, -5.81], [-3.04, 13.05, -5.07], [-1.55, 11.96, -2.55], [-3.06, 12.96, -3.11], [-1.57, 11.95, -0.6], [3.22, 7.34, -10.42], [4.78, 6.44, -7.8], [3.2, 7.36, -8.44], [4.77, 6.44, -5.84], [1.58, 10.12, -10.36], [3.18, 9.2, -7.79], [1.59, 10.12, -8.41], [3.19, 9.21, -5.83], [-0.01, 12.88, -10.38], [1.59, 11.96, -7.78], [0.0, 12.88, -8.42], [1.61, 11.96, -5.83], [0.02, 12.88, -5.19], [1.61, 11.96, -2.6], [0.03, 12.88, -3.23], [1.6, 11.96, -0.64], [-1.64, 15.56, -15.57], [-0.01, 14.72, -12.98], [-1.6, 15.63, -13.62], [0.0, 14.72, -11.02], [-1.6, 15.65, -10.39], [0.0, 14.73, -7.79], [-1.59, 15.65, -8.43], [0.0, 14.73, -5.83], [-1.56, 15.7, -5.19], [0.0, 14.73, -2.6], [-1.58, 15.67, -3.23], [0.0, 14.72, -0.64], [3.18, 12.89, -10.38], [4.79, 11.97, -7.78], [3.21, 12.89, -8.42], [4.8, 11.98, -5.84], [1.58, 15.65, -10.38], [3.19, 14.73, -7.78], [1.6, 15.64, -8.43], [3.19, 14.73, -5.83], [0.0, 18.44, -10.42], [1.59, 17.48, -7.79], [0.0, 18.41, -8.45], [1.59, 17.48, -5.84]]}}, "run_times": ["r²SCAN relaxation of the crystal's own cell in VASP (4 atoms): 282 s on 16 vCPUs (AMD EPYC).", "r²SCAN relaxation in VASP (192 atoms): 1,568 s on 32 vCPUs (AMD EPYC).", "a leg of a r²SCAN trajectory in VASP, 20 runs (192 atoms): 866 to 7,421 s each on 32 vCPUs (AMD EPYC, Intel Xeon).", "r²SCAN relaxation after a trajectory, in VASP, 2 runs (192 atoms): 1,039 to 1,184 s each on 32 vCPUs (AMD EPYC).", "single points in VASP (r²SCAN, PBEsol, RPBE), 3 runs (192 atoms): 431 to 1,581 s each on 32 vCPUs (AMD EPYC, Intel Xeon).", "single point in VASP (r²SCAN), 4 runs (192 atoms): 540 to 1,922 s each on 32 vCPUs (AMD EPYC).", "single points in VASP (r²SCAN, HSE06), 3 runs (192 atoms): 3,976 to 5,350 s each on 32 vCPUs (AMD EPYC, Intel Xeon).", "r²SCAN single point in VASP, with Bader's charges by critic2 (192 atoms): 369 s on 32 vCPUs (AMD EPYC)."]}